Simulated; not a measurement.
{"formula": "Ta9VO25", "space_group": "I-4", "property": "surface energy and band edges", "of": {"face": "(1 0 1)", "terminations": ["O, with O at 0.42 Å, O at 0.59 Å and O at 0.71 Å beneath it as cut", "O, with O at 0.41 Å, O at 0.56 Å and Ta at 0.67 Å beneath it as cut"]}, "method": {"name": "r²SCAN on a slab", "program": "dft"}, "notes": ["The cut isn't flat, but goes round some atoms.", "The cut breaks 7.8 Ta–O (1.91 to 2.02 Å) bonds per nm², for the two new faces together.", "The slab's two sides differ, so its energy and stress are their means, and any pair of numbers is in the order of the terminations.", "The slab is bare and stoichiometric. A learned potential (PET-OMat) chose its cut.", "The values leave out spin–orbit coupling.", "The remaining notes are on the crystal's structure and ground state.", "In our tests on thirteen oxides of pentavalent V, the gap in r²SCAN was from 13% narrower than the measured one to 30% wider, and more often wider."], "caution": "Some of these results are doubtful; see the notes after them.", "structure": {"cell": {"a": 15.734, "c": 3.828}, "sites": [["Ta", "2a", 0, 0, 0], ["Ta", "8g", 0.1033, 0.2201, 0.9984], ["Ta", "8g", 0.1184, 0.6764, 0.997], ["V", "2c", 0, 0.5, 0.25], ["O", "2b", 0, 0, 0.5], ["O", "8g", 0.0114, 0.7211, 0.9954], ["O", "8g", 0.052, 0.1157, 0], ["O", "8g", 0.0563, 0.4275, 0.4885], ["O", "8g", 0.1128, 0.2524, 0.4975], ["O", "8g", 0.1475, 0.6585, 0.5024], ["O", "8g", 0.1767, 0.7833, 0.0066]], "relaxed_in": "r²SCAN", "starting_structure": "a calculated one from the Materials Project", "slab": {"atoms": 175, "thickness_A": 18.6, "surface_cell": {"a": 11.29, "b": 11.29, "gamma": 88.4}}}, "values": {"mean_surface_energy_J_per_m2": null, "ionisation_energy_eV": null, "electron_affinity_eV": null}, "ground_state": {"method": "r²SCAN", "program": "dft", "energy_above_hull_meV_per_atom": 0, "magnetic_order": "none"}, "notes_on_the_results": {"notes": ["As cut, the slab has an electric field inside, from a polar cut or from charge that passes between its sides, and it wasn't relaxed. Another termination of this face needn't have one. Such a field tilts a slab's levels, and makes its energy depend on its thickness. So its figures are unreliable, and none is given as a value."], "on_the_method": {"known_error": "None applies, since it gives no value."}}, "run_times": {"this_property": ["The learned potential PET-OMat, first guess at the structure, which DFT may not use (35 atoms): 17 s on 4 vCPUs (AMD EPYC).", "The learned potential PET-OMat, screening and relaxations of candidate slabs, 7 runs: from 13 s (at most 128 atoms) to 9.1 min (at most 200 atoms, 6 faces) on 16 vCPUs (AMD EPYC), summing to 37 min.", "r²SCAN single point, 24 runs: from 20 s (70 atoms, 4 k-points, cell with vacuum) to 12 min (175 atoms, 30 k-points, cell with vacuum) on 16 vCPUs, summing to 80 min.", "r²SCAN single point, 4 runs (35 atoms): from 40 s (28 k-points) to 58 s (48 k-points) on 4 vCPUs (AMD EPYC), summing to 3.3 min.", "r²SCAN single point, 2 runs (210 atoms, 25 k-points, cell with vacuum): 12 to 13 min each on 32 vCPUs (AMD EPYC).", "r²SCAN relaxation in a fixed cell, 9 runs (cell with vacuum): from 73 s (70 atoms, 10 k-points, 7 steps) to 24 min (175 atoms, 20 k-points, 11 steps) on 16 vCPUs (AMD EPYC), summing to 53 min.", "r²SCAN single point with band energies, 3 runs (cell with vacuum): from 2.5 min (105 atoms, 12 k-points, bands at 21 k-points) to 14 min (210 atoms, 9 k-points, bands at 14 k-points) on 16 vCPUs (AMD EPYC), summing to 20 min.", "r²SCAN single point with band energies (35 atoms, 24 k-points, bands at 1 k-point): 22 s on 4 vCPUs (AMD EPYC).", "HSE06 single point with band energies (35 atoms, 24 k-points, bands at 3 k-points): 97 s on 16 vCPUs (AMD EPYC).", "HSE06 single point, 2 runs (70 atoms, 4 k-points, cell with vacuum): 22 min each on 16 vCPUs (AMD EPYC).", "HSE06 single point, 2 runs (cell with vacuum): 2.9 h (105 atoms, 6 k-points) and 4.7 h (140 atoms, 4 k-points) on 32 vCPUs (Intel Xeon).", "Together these used 318 vCPU-hours.", "These runs were for 8 cuts of its faces together."]}}